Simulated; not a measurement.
{"material": "amorphous SiO₂/largely crystalline HfO₂ with an oxide layer of Mg", "family": "dipole layers between amorphous silica and largely crystalline hafnia", "design": {"dopant": "Mg", "codopant": null, "share": 50}, "added_cations_1e14_per_cm2": {"Mg": 7.26}, "method": "Learned potentials made this structure. NEP89 quenched the two films, and PET-MAD relaxed them, and then, with every mass set to 25 u, melted the middle of the stack at 5000 K, held it at 3200 K for 4.5 ps, cooled it to 1400 K in 9 ps and then to 100 K, and relaxed it. r²SCAN at 500 eV (PAW, Γ point, dipole correction) then relaxed it for up to 12 steps, towards 0.12 eV/Å. Atoms tagged 0 stayed where the potentials put them, and those tagged 2 moved as one body. A threshold shift is the vacuum step of a blank, which is the same stack with a layer of HfO₂, less this stack's.", "check_against_measurements": "This method missed its check: for six elements, differences between mean shifts were 0.32 V off, where 0.25 was allowed and predicting no change gives 0.44. That supports a large change's direction, and not its size. The other quantities are unchecked.", "limits": "There is no silicon channel, gate metal or fixed charge, and the layer was put at the interface by hand. The potentials have no explicit long-range electrostatics. PET-MAD's energies favour large dipoles more than r²SCAN's do, so it probably exaggerates differences between layers. The slab's free faces can set its gap.", "note": "This is one small glass. Its step scatters by about 0.8 V from glass to glass, so only the mean of many is a prediction. A state's shares are as the DFT code divides it among the atoms, and another division would give other shares.", "caution": "Some of these results are doubtful; see the notes after them.", "zero_of_the_shifts": "The blank only adds HfO₂ to HfO₂, which should shift nothing, yet its vacuum step lies 0.26 ± 0.05 V from that of the stack with no layer, for an unknown cause. So the zero of these shifts is unsure by about that much, and those from the blank were mostly more negative than the measured ones.", "threshold_shift_of_all_cells_V": {"mean": -0.404, "standard_error": 0.085, "cells": 128, "mean_from_the_stack_with_no_layer": -0.139}, "r2SCAN": {"vacuum_step_hafnia_less_silica_eV": -2.086, "slab_gap_eV": 3.453, "highest_filled_state_shares": {"Si": 0.03, "O": 0.95, "Hf": 0.0, "Mg": 0.02}, "lowest_empty_state_shares": {"Si": 0.0, "O": 0.39, "Hf": 0.61, "Mg": 0.0}, "threshold_shift_V": 0.253, "largest_force_left_eV_per_angstrom": 0.088, "dopants": {"Mg": {"effective_coordination_number": 3.86, "oxygen_bond_angstrom": 2.011, "share_of_its_oxygens_on_Si": 0.62, "share_of_its_oxygens_on_Hf": 0.54}}, "Si_O_Si_bridges": 39, "oxygens_on_one_Si": 18, "O_O_bonds": 0}, "structure_from_the_learned_potentials": {"cell_angstrom": [10.5, 10.5, 28.0], "elements": "Si O O O O Si O Si O O O O O O O O Si O O O O Si Si O Si Si Si Si O O O O O O O O O Si O O O Si Si O O O Si O Si Si Si Si O O Si O O O O O O O Si Si O O Si Si O Si O O Hf O O O Hf O O Hf O Hf Hf Hf O O O Hf Hf Hf O O O O O O O O O O O Hf O Hf Hf O O O Hf Hf O Hf O Hf O O O O O Hf Hf O O O O O Hf O O O O Hf Hf O Hf O O O O O O O Hf Hf O O O Mg O Mg O O Mg Mg O Mg Mg Mg Mg O", "tags": "1111100110011010000000000111011101111111110010011001101101101011000000012121111111212112121212121221222211211111112122222122211122122111222212221111111111111111", "positions_angstrom": [[4.013, 9.723, 14.207], [4.588, 4.861, 10.936], [10.16, 3.601, 13.938], [4.562, 8.195, 13.838], [4.192, 0.242, 10.361], [8.188, 0.898, 6.8], [1.486, 5.811, 5.151], [4.459, 1.049, 11.737], [7.36, 3.317, 13.152], [5.612, 6.841, 7.148], [10.018, 4.666, 8.41], [6.769, 3.442, 10.608], [3.321, 7.884, 17.234], [2.063, 1.444, 7.771], [8.614, 9.006, 10.448], [3.98, 1.221, 5.822], [5.26, 0.381, 6.393], [0.76, 6.857, 7.466], [5.217, 0.581, 7.994], [10.128, 4.132, 5.904], [8.543, 2.496, 7.127], [6.962, 6.324, 7.946], [1.515, 7.2, 6.06], [6.756, 0.891, 5.988], [4.861, 9.972, 9.102], [0.904, 5.065, 11.198], [10.147, 2.195, 11.002], [0.013, 2.061, 13.93], [9.312, 0.175, 5.826], [3.727, 2.499, 11.805], [6.901, 5.89, 11.857], [2.203, 4.674, 12.13], [3.102, 7.544, 6.274], [10.372, 9.041, 12.395], [9.226, 0.95, 14.202], [3.643, 0.077, 12.828], [6.231, 9.363, 9.697], [8.221, 0.809, 15.495], [1.553, 10.363, 9.957], [10.42, 1.698, 9.476], [6.459, 5.627, 9.282], [3.736, 4.106, 12.082], [1.259, 4.335, 5.864], [4.125, 8.691, 8.409], [1.52, 5.567, 9.78], [7.865, 5.227, 7.081], [2.407, 1.551, 6.141], [7.473, 8.885, 12.915], [7.178, 2.475, 11.859], [0.943, 5.465, 8.287], [9.067, 4.085, 7.159], [7.739, 9.164, 9.122], [1.071, 1.732, 15.093], [0.387, 9.993, 7.69], [0.322, 7.54, 12.82], [0.415, 1.529, 12.335], [1.448, 0.438, 5.445], [8.584, 1.672, 11.37], [4.582, 4.484, 13.449], [7.754, 7.709, 8.379], [10.429, 3.781, 11.043], [8.077, 10.421, 8.145], [6.203, 4.967, 10.71], [4.352, 4.295, 15.121], [0.643, 8.482, 5.508], [5.111, 9.277, 6.069], [0.287, 9.986, 6.067], [4.492, 8.036, 6.952], [2.027, 2.975, 5.407], [0.948, 0.635, 8.691], [1.867, 4.512, 7.367], [6.985, 1.819, 15.469], [8.474, 9.675, 21.311], [7.868, 9.727, 15.734], [4.594, 9.668, 22.797], [5.852, 2.416, 18.262], [9.94, 1.174, 18.67], [1.334, 6.655, 15.604], [6.991, 6.612, 14.925], [2.337, 5.957, 17.195], [8.711, 4.536, 16.808], [4.678, 8.063, 18.692], [0.64, 0.914, 22.408], [2.336, 9.723, 17.098], [7.359, 0.926, 21.027], [0.81, 6.145, 18.639], [5.876, 9.84, 18.66], [5.891, 0.921, 22.421], [7.364, 6.161, 16.858], [3.231, 6.16, 21.316], [0.844, 4.354, 16.711], [1.785, 9.662, 22.835], [5.928, 4.207, 15.646], [4.594, 6.163, 22.798], [3.804, 6.152, 19.109], [1.786, 6.159, 22.835], [9.9, 7.023, 14.062], [7.039, 6.175, 22.849], [1.789, 2.66, 22.834], [8.859, 7.546, 17.018], [4.644, 4.419, 20.833], [0.642, 7.912, 22.412], [4.64, 0.916, 20.836], [0.641, 4.412, 22.411], [1.975, 2.525, 16.721], [0.981, 0.673, 17.52], [4.597, 2.671, 22.79], [6.399, 4.885, 18.079], [7.251, 3.042, 17.011], [9.976, 7.736, 18.738], [3.228, 4.169, 17.495], [4.62, 0.904, 18.716], [3.352, 3.066, 15.265], [10.049, 4.438, 18.497], [9.887, 0.926, 20.824], [3.536, 2.562, 19.336], [9.891, 7.92, 20.828], [4.644, 7.911, 20.838], [9.844, 9.675, 22.782], [5.89, 4.422, 22.423], [8.477, 6.175, 21.316], [0.662, 8.637, 17.38], [7.362, 7.923, 21.031], [7.04, 2.673, 22.843], [7.036, 9.673, 22.84], [1.922, 7.746, 12.866], [4.678, 4.207, 18.801], [3.307, 9.661, 19.113], [2.113, 0.912, 21.02], [9.845, 6.17, 22.789], [8.631, 2.811, 19.053], [8.475, 2.676, 21.312], [3.23, 9.662, 21.318], [8.954, 9.659, 19.053], [6.516, 8.565, 14.521], [8.814, 1.353, 16.953], [9.888, 4.423, 20.827], [2.117, 7.91, 21.026], [7.361, 4.428, 21.032], [2.113, 4.411, 21.021], [0.687, 2.794, 18.681], [9.847, 2.671, 22.784], [5.892, 7.919, 22.425], [3.229, 2.663, 21.313], [5.329, 10.203, 14.977], [8.733, 6.132, 19.174], [3.46, 0.967, 17.096], [7.482, 9.263, 17.685], [2.664, 9.494, 15.09], [2.914, 7.217, 14.468], [6.209, 7.673, 17.456], [10.492, 6.32, 11.724], [6.672, 4.982, 13.72], [8.0, 7.497, 11.616], [6.057, 1.251, 11.979], [1.655, 9.714, 11.727], [0.082, 5.121, 15.002], [10.321, 7.93, 15.731], [8.795, 10.159, 12.13], [3.748, 5.752, 15.529]]}, "structure_after_r2SCAN": {"cell_angstrom": [10.5, 10.5, 28.0], "elements": "Si O O O O Si O Si O O O O O O O O Si O O O O Si Si O Si Si Si Si O O O O O O O O O Si O O O Si Si O O O Si O Si Si Si Si O O Si O O O O O O O Si Si O O Si Si O Si O O Hf O O O Hf O O Hf O Hf Hf Hf O O O Hf Hf Hf O O O O O O O O O O O Hf O Hf Hf O O O Hf Hf O Hf O Hf O O O O O Hf Hf O O O O O Hf O O O O Hf Hf O Hf O O O O O O O Hf Hf O O O Mg O Mg O O Mg Mg O Mg Mg Mg Mg O", "tags": "1111100110011010000000000111011101111111110010011001101101101011000000012121111111212112121212121221222211211111112122222122211122122111222212221111111111111111", "positions_angstrom": [[4.085, 9.666, 14.132], [4.591, 4.85, 10.874], [10.224, 3.573, 13.877], [4.64, 8.151, 13.724], [4.173, 0.238, 10.342], [8.188, 0.898, 6.8], [1.486, 5.811, 5.151], [4.476, 1.04, 11.707], [7.442, 3.271, 13.084], [5.612, 6.841, 7.148], [10.018, 4.666, 8.41], [6.76, 3.403, 10.562], [3.49, 7.813, 17.125], [2.063, 1.444, 7.771], [8.657, 8.991, 10.405], [3.98, 1.221, 5.822], [5.26, 0.381, 6.393], [0.76, 6.857, 7.466], [5.217, 0.581, 7.994], [10.128, 4.132, 5.904], [8.543, 2.496, 7.127], [6.962, 6.324, 7.946], [1.515, 7.2, 6.06], [6.756, 0.891, 5.988], [4.861, 9.972, 9.102], [0.93, 5.043, 11.173], [10.165, 2.188, 10.949], [0.091, 2.038, 13.846], [9.312, 0.175, 5.826], [3.736, 2.483, 11.764], [6.943, 5.85, 11.795], [2.229, 4.655, 12.116], [3.102, 7.544, 6.274], [10.443, 9.018, 12.365], [9.322, 0.913, 14.119], [3.678, 0.048, 12.787], [6.24, 9.373, 9.697], [8.323, 0.748, 15.403], [1.548, 10.373, 9.957], [10.42, 1.711, 9.422], [6.46, 5.603, 9.255], [3.764, 4.086, 12.028], [1.259, 4.335, 5.864], [4.125, 8.691, 8.409], [1.551, 5.555, 9.766], [7.865, 5.227, 7.081], [2.407, 1.551, 6.141], [7.55, 8.849, 12.833], [7.205, 2.435, 11.798], [0.943, 5.465, 8.287], [9.067, 4.085, 7.159], [7.744, 9.166, 9.11], [1.193, 1.707, 14.967], [0.387, 9.993, 7.69], [0.384, 7.51, 12.758], [0.457, 1.523, 12.256], [1.448, 0.438, 5.445], [8.609, 1.641, 11.303], [4.669, 4.446, 13.359], [7.754, 7.709, 8.379], [10.442, 3.774, 11.006], [8.077, 10.421, 8.145], [6.208, 4.933, 10.668], [4.505, 4.23, 15.027], [0.643, 8.482, 5.508], [5.111, 9.277, 6.069], [0.287, 9.986, 6.067], [4.492, 8.036, 6.952], [2.027, 2.975, 5.407], [0.948, 0.635, 8.691], [1.867, 4.512, 7.367], [7.089, 1.759, 15.41], [8.677, 9.591, 21.194], [7.962, 9.668, 15.625], [4.796, 9.584, 22.68], [6.02, 2.339, 18.155], [10.1, 1.09, 18.547], [1.469, 6.599, 15.509], [7.103, 6.589, 14.805], [2.495, 5.891, 17.079], [8.89, 4.49, 16.677], [4.838, 7.983, 18.576], [0.842, 0.83, 22.29], [2.492, 9.65, 17.013], [7.562, 0.842, 20.91], [0.974, 6.071, 18.537], [6.032, 9.767, 18.513], [6.093, 0.837, 22.304], [7.5, 6.078, 16.709], [3.434, 6.075, 21.199], [1.009, 4.287, 16.605], [1.987, 9.577, 22.718], [6.085, 4.192, 15.545], [4.796, 6.079, 22.681], [3.98, 6.074, 19.003], [1.988, 6.075, 22.718], [9.998, 6.981, 14.017], [7.241, 6.091, 22.732], [1.991, 2.576, 22.717], [9.002, 7.476, 16.915], [4.846, 4.335, 20.716], [0.844, 7.828, 22.295], [4.842, 0.832, 20.718], [0.843, 4.328, 22.294], [2.133, 2.455, 16.598], [1.118, 0.594, 17.388], [4.799, 2.587, 22.673], [6.578, 4.794, 17.962], [7.434, 2.982, 16.937], [10.131, 7.644, 18.63], [3.383, 4.105, 17.394], [4.785, 0.834, 18.592], [3.533, 2.979, 15.179], [10.233, 4.367, 18.379], [10.089, 0.842, 20.707], [3.71, 2.485, 19.216], [10.093, 7.836, 20.711], [4.846, 7.827, 20.722], [10.046, 9.591, 22.665], [6.093, 4.337, 22.306], [8.679, 6.091, 21.199], [0.825, 8.564, 17.315], [7.564, 7.839, 20.914], [7.242, 2.588, 22.726], [7.239, 9.588, 22.723], [1.989, 7.694, 12.765], [4.848, 4.129, 18.68], [3.481, 9.588, 19.007], [2.315, 0.827, 20.902], [10.047, 6.085, 22.672], [8.802, 2.742, 18.925], [8.677, 2.592, 21.195], [3.432, 9.578, 21.201], [9.112, 9.577, 18.951], [6.598, 8.524, 14.423], [8.963, 1.276, 16.843], [10.091, 4.339, 20.71], [2.32, 7.826, 20.909], [7.564, 4.344, 20.915], [2.316, 4.327, 20.904], [0.847, 2.709, 18.565], [10.05, 2.587, 22.667], [6.095, 7.835, 22.308], [3.432, 2.579, 21.196], [5.394, 10.145, 14.911], [8.91, 6.038, 19.071], [3.601, 0.889, 16.994], [7.648, 9.165, 17.576], [2.735, 9.418, 15.007], [3.027, 7.11, 14.311], [6.372, 7.57, 17.373], [10.505, 6.299, 11.672], [6.798, 4.955, 13.622], [8.058, 7.45, 11.529], [6.074, 1.226, 11.939], [1.735, 9.677, 11.698], [0.147, 5.081, 14.95], [10.477, 7.909, 15.646], [8.872, 10.127, 12.049], [3.876, 5.681, 15.428]]}, "notes_on_the_results": {"known_limit": "The melt's height was fixed by an assumed volume for each oxide, mostly near its crystal's, so the added thickness largely repeats that input, and says little about which volumes suit a glass. Also, the blank's own HfO₂ opens about two Si–O–Si bridges a cell, and leaves about four more oxygens on one Si, so a gain in bridges against the blank needn't mean that a layer makes any. "}, "run_times": ["melt and quench of 2 cells with the learned potential PET-MAD, 64 runs (160 atoms): 1,959 to 4,689 s each on 4 vCPUs (AMD EPYC, Intel Xeon).", "r²SCAN relaxation, 128 runs (160 atoms): 95 to 532 s each on 16 vCPUs (AMD EPYC, Intel Xeon).", "HSE06 single point, 4 runs (160 atoms): 400 to 609 s each on 16 vCPUs (AMD EPYC, Intel Xeon)."]}